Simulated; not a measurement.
{"formula": "ZrTa2Nb6", "space_group": "C2/m", "property": "orbital make-up of the electronic states", "method": {"name": "r²SCAN, with Löwdin's projections of the states", "program": "our DFT code", "known_error": "In our tests on 61 crystals, our DFT code and VASP agreed within 0.05 eV on a centre and 1 point on a share nine times in ten, but another choice of orbitals often changes a share by 10 to 60% of itself, and typically moves a centre by 0.1 eV, or by 0.3 for an early metal's d and 0.7 for a metal's p."}, "notes": ["Our DFT code projects the states on free atoms' orbitals, made orthogonal by Löwdin's method, and our own script averages over energy, so counts and shares are approximate.", "A shell's centre is the mean energy of the middle 80% of its filled states, over all its element's atoms, and its marks are the means around their 10% and 90% points. Its count includes its share of the bonds, so a formally empty shell has one too.", "Energies are from the Fermi level, and states are counted down to −17 eV. A shell may have gaps between its marks, so its centre is a mean and needn't be a level. Weight in a distant band can pull a mark far out, and the centre too.", "Densities of states are of both spins, and are converged to about 5%, except beside narrow peaks and in dips. Those at the Fermi level are averaged over about 0.1 eV, so beside a steep edge they take in its tail.", "The rest of the states lies in shells that aren't named, such as most elements' outer s, or in no orbital, as between the atoms. Most metals' empty p shells aren't projected on, so their neighbours' counts and shares take in part of that weight.", "These states are calculated without spin–orbit coupling, which would split Ta 5d."], "structure": {"cell": {"a": 13.648, "b": 4.726, "c": 5.556, "beta": 111.63}, "sites": [["Zr", "2a", 0, 0, 0], ["Ta", "4i", 0.1143, 0, 0.5741], ["Nb", "4i", 0.2304, 0, 0.1269], ["Nb", "4i", 0.3354, 0, 0.6683], ["Nb", "4i", 0.4449, 0, 0.2303]], "relaxed_in": "r²SCAN", "starting_structure": "a calculated one from the Alexandria database"}, "values": {"filled_shells": {"Zr 4d": {"electrons_per_atom": 3.1, "centre_eV": -1.62, "lower_mark_eV": -3.4, "upper_mark_eV": -0.3}, "Ta 5d": {"electrons_per_atom": 3.9, "centre_eV": -1.67, "lower_mark_eV": -3.2, "upper_mark_eV": -0.3}, "Nb 4d": {"electrons_per_atom": 4.3, "centre_eV": -1.64, "lower_mark_eV": -3.3, "upper_mark_eV": -0.3}}, "states_at_the_fermi_level_per_eV_per_atom": 1.36, "mean_states_per_eV_per_atom_in_ranges_from_the_fermi_level": {"−1.5 to 0 eV": 1.52, "−0.3 to 0 eV": 1.5, "0 to 0.3 eV": 1.23, "0 to 1.5 eV": 0.7}, "shares_at_the_fermi_level_percent": {"Nb 4d": 57, "Ta 5d": 19, "Zr 4d": 10, "the rest": 15}, "states_at_the_fermi_level_per_eV_per_atom_of_its_element": {"Zr 4d": 1.2, "Ta 5d": 1.13, "Nb 4d": 1.16}}, "ground_state": {"method": "r²SCAN", "program": "our DFT code", "energy_above_hull_meV_per_atom": 40, "magnetic_order": "none"}, "notes_on_the_results": {"notes": ["Within 1.5 eV of the Fermi level the density of states, per eV and atom and averaged over about 0.1 eV, is highest (2.04) at −1.45 eV. It stays above half of that from −1.68 to +0.33 eV, which reaches beyond those 1.5 eV. Within 1.5 eV of the Fermi level it is lowest (0.37) at +1.05 eV."]}, "run_times": {"this_property": ["Our DFT code, r²SCAN single point with density of states (9 atoms, 448 k-points, 2,925-point k-mesh for the density of states): 59 s on 16 vCPUs (AMD EPYC)."]}}